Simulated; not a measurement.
{"formula": "NaCa2IO6", "space_group": "P2_1/c", "property": "Seebeck coefficient against doping and temperature", "of": {"carriers": "electrons"}, "method": {"name": "Boltzmann equation at a constant relaxation time, on HSE06's bands with spin–orbit coupling, as our own script fitted them to its levels and r²SCAN's", "program": "The DFT code and BoltzTraP2 26.3.1", "known_error": "In our only tests with gaps over 1 eV in r²SCAN, on three oxides and TiCoSb, whose gaps reach 2.2 eV, it fell short of all 14 measured coefficients, typically by a third."}, "notes": ["BoltzTraP2 interpolated the bands from 138 k-points that symmetry leaves distinct, and misses further points near the edges by about 1 meV.", "Each mass is that of one parabolic band with as many electrons and the same conductivity or Seebeck coefficient.", "The values without an axis are for grains of all orientations side by side. In so low a symmetry the axes are the conductivity's principal ones, which are found anew at each doping and temperature.", "While one sign of carrier conducts, the coefficient depends on how the relaxation time changes with energy, and not on its length. The second set of values has scattering in proportion to the density of states, which in doped crystals missed measurements by more, nearly always falling short, and sometimes had the wrong sign.", "The highest power factor is sought among the dopings of 10¹⁷ to 10²¹ per cm³ that give the coefficient the carriers' own sign, and leave the Fermi level within 0.5 eV of the gap.", "Doping only moves the Fermi level in the static crystal's bands, which is crude at 10²¹ per cm³. Phonon drag and polarons are left out, and whether the crystal can be so doped or so heated isn't calculated.", "The remaining notes are on the crystal's structure and ground state.", "The gap in r²SCAN is typically 20 to 30% too narrow, by our tests."], "structure": {"cell": {"a": 5.517, "b": 5.797, "c": 9.566, "beta": 124.07}, "sites": [["Na", "2a", 0, 0, 0], ["Ca", "4e", 0.2246, 0.0593, 0.7436], ["I", "2d", 0.5, 0, 0.5], ["O", "4e", 0.1769, 0.1749, 0.4543], ["O", "4e", 0.2636, 0.7333, 0.4276], ["O", "4e", 0.3933, 0.0565, 0.2789]], "relaxed_in": "r²SCAN", "starting_structure": "a calculated one from the Materials Project"}, "values": {"net_doping_per_cm3": [1e+18, 1e+19, 1e+20, 1e+21], "seebeck_coefficient_microvolt_per_K": {"300 K": [-440, -246, -89, -21], "600 K": [-532, -335, -154, -42], "900 K": [-587, -390, -202, -64]}, "seebeck_coefficient_with_scattering_by_density_of_states_microvolt_per_K": {"300 K": [-386, -197, -54, 5], "600 K": [-476, -280, -104, 7], "900 K": [-526, -329, -142, 1]}, "seebeck_coefficient_by_axis_microvolt_per_K": {"best conducting": {"300 K": [-440, -248, -90, -26], "600 K": [-535, -338, -158, -53], "900 K": [-594, -396, -209, -81]}, "second": {"300 K": [-439, -246, -88, -19], "600 K": [-530, -334, -152, -37], "900 K": [-584, -387, -198, -54]}, "third": {"300 K": [-439, -246, -87, -16], "600 K": [-529, -333, -151, -29], "900 K": [-582, -384, -195, -45]}}, "conductivity_over_relaxation_time_1e18_per_ohm_m_s": {"300 K": [0.041, 0.41, 3.8, 24], "600 K": [0.038, 0.38, 3.5, 23], "900 K": [0.034, 0.34, 3.2, 21]}, "conductivity_over_relaxation_time_by_axis_1e18_per_ohm_m_s": {"best conducting": {"300 K": [0.046, 0.46, 4.3, 31], "600 K": [0.043, 0.43, 4.1, 30], "900 K": [0.04, 0.4, 3.8, 28]}, "second": {"300 K": [0.039, 0.38, 3.6, 22], "600 K": [0.035, 0.35, 3.3, 20], "900 K": [0.032, 0.32, 3.0, 18]}, "third": {"300 K": [0.038, 0.38, 3.5, 21], "600 K": [0.035, 0.35, 3.2, 19], "900 K": [0.031, 0.31, 2.9, 17]}}, "fermi_level_above_the_conduction_band_bottom_eV": {"300 K": [-0.07, 0.0, 0.11, 0.42], "600 K": [-0.19, -0.07, 0.08, 0.41], "900 K": [-0.34, -0.16, 0.04, 0.38]}, "conductivity_mass_in_electron_masses": {"300 K": [0.69, 0.69, 0.74, 1.2], "600 K": [0.74, 0.75, 0.79, 1.2], "900 K": [0.82, 0.83, 0.87, 1.3]}, "seebeck_mass_in_electron_masses": {"300 K": [0.66, 0.66, 0.67, 0.7], "600 K": [0.67, 0.67, 0.68, 0.7], "900 K": [0.69, 0.69, 0.7, 0.72]}, "highest_power_factor_over_relaxation_time_1e10_W_per_m_K2_s": {"300 K": 3.2, "600 K": 8.5, "900 K": 14}, "doping_at_that_power_factor_per_cm3": {"300 K": 4e+19, "600 K": 1e+20, "900 K": 2e+20}, "seebeck_coefficient_at_that_power_factor_microvolt_per_K": {"300 K": -138, "600 K": -141, "900 K": -152}, "gap_of_these_bands_eV": 4.9}, "ground_state": {"method": "r²SCAN", "program": "dft", "energy_above_hull_meV_per_atom": 0, "magnetic_order": "none"}, "notes_on_the_results": {"notes": ["The bands are r²SCAN's, corrected by a fit to HSE06's own levels at 38 k-points. Near the edges the fit misses a point that is left out of it by about 2 meV, on average.", "The bands have a gap of 4.90 eV, against a gap of 3.72 eV in r²SCAN with spin–orbit coupling.", "Within 0.3 eV of their bottom, the conduction bands have minima at Γ (one valley)."]}, "run_times": {"this_property": ["r²SCAN+SOC single point with band energies, 5 runs (20 atoms, 36 k-points): from 13 s (bands at 8 k-points) to 53 s (bands at 95 k-points) on 16 vCPUs (AMD EPYC), summing to 2.3 min.", "Gaussian-process model of a hybrid's correction to the bands, 3 runs: 1 to 2 s each on 4 vCPUs (AMD EPYC), summing to 4 s.", "HSE06+SOC single point with band energies, 3 runs (20 atoms, 18 k-points, light settings): from 1.7 min to 1.9 min (both of those: bands at 9 k-points) on 16 vCPUs (AMD EPYC), summing to 5.4 min.", "BoltzTraP2, band interpolation and Boltzmann transport (20 atoms, 15 bands, 138 irreducible k-points): 6 s on 4 vCPUs (AMD EPYC).", "BoltzTraP2, band interpolation and search for valleys (20 atoms, 15 bands, 138 irreducible k-points): 2 s on 4 vCPUs (AMD EPYC).", "Together these used 2.1 vCPU-hours."]}}